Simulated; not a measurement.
{"formula": "Zr2NbRu5Si2", "space_group": "P4/mbm", "property": "electric field gradients and quadrupole couplings", "method": {"name": "r²SCAN", "program": "dft", "known_error": "In our tests on 74 crystals, 83 quadrupole couplings of various elements lay typically 10% from the measured ones, and within 25% four times in five, though small ones can be far off."}, "notes": ["The gradients are for atoms at rest. Vzz is the tensor's principal value of largest size. A coupling is the size of eQVzz/h, for the isotope's tabulated quadrupole moment Q (Stone, IAEA, INDC(NDS)-0833, 2021). A site's number counts its element's sites in the structure's order."], "caution": "Some of these results are doubtful; see the notes after them.", "structure": {"cell": {"a": 9.676, "c": 3.3}, "sites": [["Zr", "4g", 0.1733, 0.6733, 0], ["Nb", "2a", 0, 0, 0], ["Ru", "2c", 0, 0.5, 0.5], ["Ru", "8j", 0.0703, 0.2089, 0.5], ["Si", "4g", 0.3756, 0.8756, 0]], "relaxed_in": "r²SCAN", "starting_structure": "a guess, made by putting other elements into another crystal's structure, and relaxing or resizing it with learned potentials"}, "values": {"sites": {"Zr": {"Vzz_1e21_V_per_m2": -3.36, "asymmetry": 1.0, "isotope": "91Zr", "quadrupole_coupling_size_MHz": 14.3, "highest_NQR_line_MHz": 3.78}, "Nb": {"Vzz_1e21_V_per_m2": -0.32, "asymmetry": 0.0, "Vzz_axis": "along c", "isotope": "93Nb", "quadrupole_coupling_size_MHz": 2.48, "highest_NQR_line_MHz": 0.414}, "Ru1": {"Vzz_1e21_V_per_m2": 6.83, "asymmetry": 0.11, "isotope": "101Ru", "quadrupole_coupling_size_MHz": 76.0, "highest_NQR_line_MHz": 22.7}, "Ru2": {"Vzz_1e21_V_per_m2": 7.81, "asymmetry": 0.96, "isotope": "101Ru", "quadrupole_coupling_size_MHz": 86.9, "highest_NQR_line_MHz": 23.1}, "Si": {"Vzz_1e21_V_per_m2": -0.88, "asymmetry": 0.23}}}, "ground_state": {"method": "r²SCAN", "program": "dft", "energy_above_hull_meV_per_atom": 0, "magnetic_order": "none"}, "notes_on_the_results": {"notes": ["By Löwdin's projections, Nb's d orbitals hold 4.05 electrons, and dxy + dx²−y² − (dxz + dyz)/2 − dz² is −0.07, with z along the axis of Vzz. These counts move charge from anions to cations, so they compare only between sites with like neighbours, and to about 0.03 electron. A positive imbalance makes Vzz more positive, but uneven p orbitals, which aren't counted, often outweigh it.", "At Zr, Ru1, Ru2 and Si, a coarser mesh of k-points may change the gradient by up to a quarter, or by 0.04 × 10²¹ V/m² where it is small.", "Where the asymmetry is near 1, Vzz's sign and axis say little."]}, "run_times": {"this_property": ["r²SCAN single point with electric field gradients, 2 runs (20 atoms): 14 s (288 k-points) and 22 s (600 k-points) on 16 vCPUs (AMD EPYC).", "r²SCAN single point (20 atoms, 288 k-points): 17 s on 16 vCPUs (AMD EPYC).", "Together these used 14 vCPU-minutes."]}}